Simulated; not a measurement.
{"formula": "Ni7Sn3", "space_group": "C2/m", "property": "Mössbauer parameters", "of": {"nucleus": "119Sn"}, "method": {"name": "r²SCAN", "program": "dft", "known_error": "In our tests its isomer shifts missed 27 measured ones by 0.12 mm/s on average, and its splittings were typically a quarter off, and too large for tin(II)."}, "notes": ["The parameters are for atoms at rest. Velocities are for the γ ray of 23.87 keV. The splitting has the sign of eQVzz, for the excited level's tabulated quadrupole moment Q of −132 mb (Stone, IAEA, INDC(NDS)-0833, 2021). A site's number counts its element's sites in the structure's order.", "The isomer shift is against CaSnO₃ or SnO₂, from the density at the nucleus by a straight line that is fitted to the measured shifts of 27 sites. How well it ranks similar crystals hasn't been tested.", "Spin–orbit coupling is left out, which can move the gradients at and beside Sn. In our tests it moved some heavy elements' by next to nothing, and Bi's in Bi₂Se₃ by over half.", "Where the asymmetry is near 1, the signs and Vzz's axis say little."], "structure": {"cell": {"a": 13.651, "b": 3.777, "c": 5.263, "beta": 103.84}, "sites": [["Ni", "2a", 0, 0, 0], ["Ni", "4i", 0.1964, 0, 0.6251], ["Ni", "4i", 0.4005, 0, 0.1784], ["Ni", "4i", 0.4047, 0, 0.6866], ["Sn", "2c", 0, 0, 0.5], ["Sn", "4i", 0.1927, 0, 0.1411]], "relaxed_in": "r²SCAN", "starting_structure": "a calculated one from the Alexandria database"}, "values": {"sites": {"Sn1": {"isomer_shift_mm_per_s": 1.33, "quadrupole_splitting_mm_per_s": -0.25, "Vzz_1e21_V_per_m2": 2.68, "asymmetry": 0.87, "Vzz_axis": "at 71° to its shortest bond (to Ni)"}, "Sn2": {"isomer_shift_mm_per_s": 1.45, "quadrupole_splitting_mm_per_s": -0.72, "Vzz_1e21_V_per_m2": 8.31, "asymmetry": 0.51, "Vzz_axis": "at 39° to its shortest bond (to Ni)"}}, "mean_isomer_shift_mm_per_s": 1.41}, "ground_state": {"method": "r²SCAN", "program": "dft", "energy_above_hull_meV_per_atom": 77, "magnetic_order": "none"}, "notes_on_the_results": {"notes": ["By Löwdin's projections, Sn1's valence shell holds 1.44 s and 3.08 p electrons, of which the p orbital along the axis of Vzz holds 1.01 electrons, and the two across it 1.04 each on average; Sn2's valence shell holds 1.43 s and 3.04 p electrons, of which the p orbital along the axis of Vzz holds 0.93 electrons, and the two across it 1.05 each on average. These counts move charge from anions to cations, so they compare only between sites with like neighbours, and to about 0.03 electron. In our tests an imbalance of under 0.2 electron followed the gradient poorly. In a few test crystals an s electron was worth about +3.6 mm/s of shift, and a p electron −0.4."]}, "run_times": {"this_property": ["r²SCAN single point with electric field gradients, 2 runs (10 atoms): 59 s (3,240 k-points) and 61 s (1,500 k-points) on 16 vCPUs.", "r²SCAN single point (10 atoms, 756 k-points): 51 s on 16 vCPUs (Intel Xeon).", "Together these used 46 vCPU-minutes."]}}